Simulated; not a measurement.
{"formula": "AuBr", "space_group": "P4_2/ncm", "property": "relaxed structure and formation energy", "method": {"name": "r²SCAN+rVV10", "program": "our DFT code", "known_error": "On layered crystals in our tests, it missed measured formation enthalpies by 0.08 eV per atom and volumes by 1.9% on average. Its competing phases and elements may have used one too. Put on one zero, their energies agreed within 0.13 meV per atom in nine of ten, but about one magnetic run in fifty ended in another state."}, "notes": ["A learned potential took the relaxation's first steps, and DFT finished it. No distortion of lower symmetry was looked for, except any that an order of spins or orbitals brings, so the crystal may be unstable against one.", "The values with spin–orbit coupling rest on a further run, with no atom moved. All the others leave it out. In our tests on six compounds, our DFT code and VASP differed by 0.01 eV per atom on average in the coupling's effect on the formation energy.", "The hull is built from a list of measured and predicted phases of these elements, in the same method. Most of those were relaxed by a learned potential and then loosely by DFT, which in a few left the potential's cell as it was.", "In our tests the cohesive energies of 22 transition metals missed by 0.4 eV per atom on average, and a compound carries its elements' errors in proportion.", "The formation energy is relative to fcc Au and solid Br₂.", "In our tests on compounds of Rh, Ir, Pd, Pt or Au with oxygen or a halogen, the gap in r²SCAN+rVV10 was typically 30 to 50% narrower than HSE06's, which may itself be too wide."], "structure": {"origin_choice": 2, "cell": {"a": 4.156, "c": 12.6}, "sites": [["Au", "4c", 0, 0, 0.5], ["Br", "4e", 0.25, 0.25, 0.1584]], "relaxed_in": "r²SCAN+rVV10", "before_relaxation": {"source": "a measured one from the Crystallography Open Database", "space_group": "P4_2/ncm", "origin_choice": 2, "cell": {"a": 4.296, "c": 12.146}, "sites": [["Au", "4c", 0, 0, 0.5], ["Br", "4e", 0.25, 0.25, 0.157]]}}, "values": {"formation_energy_eV_per_atom": -0.106, "energy_above_hull_meV_per_atom": 8, "cohesive_energy_eV_per_atom": 2.75, "band_gap_eV": 1.8, "gap_is_direct": true, "least_direct_gap_eV": 1.8, "density_g_per_cm3": 8.45, "volume_Å3_per_atom": 27.21, "magnetic_order": "none", "formation_energy_with_spin_orbit_eV_per_atom": -0.08, "band_gap_with_spin_orbit_eV": 1.72, "least_direct_gap_with_spin_orbit_eV": 1.75, "dimensions_of_bonding": 2, "is_polar": false, "nearest_neighbours_Å": {"Au–Br": 2.48}, "neighbours": {"Au": "2 Br at 2.48 Å (180° apart) and 4 Au at 2.94 Å", "Br": "2 Au at 2.48 Å (73° apart)"}, "lowest_mixture_of_other_formulas": [{"formula": "AuBr3", "space_group": "P2_1/c", "share_of_atoms": 0.667, "formation_energy_eV_per_atom": -0.172, "structure_is_from": "the Materials Project"}, {"formula": "Au", "share_of_atoms": 0.333}], "energy_above_that_mixture_meV_per_atom": 8}, "measured": ["Measured at an unlisted temperature: a = 4.296 Å and c = 12.146 Å (Journal of the Less-Common Metals 57, 58, 1978; COD 1510610). The relaxed volume is 2.9% smaller. In the measured cell, the relaxed fractional coordinates put every atom within 0.02 Å of its measured place.", "Measured on AuBr (phase not stated): cohesive energy 122.3 kcal/mol, or 2.652 eV per atom (298 K).", "Measured on AuBr (phase not stated): cohesive energy 494 kJ/mol (heats of formation).", "Measured on AuBr (phase not stated): cohesive energy 494 kJ/mol, or 2.56 eV per atom (heats of formation).", "Measured on AuBr (phase not stated): density 7.9 g/cm³.", "Measured: formation enthalpy -14 kJ/mol (powder, 298.15 K, evaluated thermochemical table).", "Measured: formation enthalpy -14 kJ/mol, or -0.07255 eV/atom (powder, 298.15 K, evaluated thermochemical table).", "Measured: volume 28.02 Å³/atom (diffraction)."], "notes_on_the_results": {"notes": ["The strongest bonds, judged by their lengths, form layers, and the shortest contact between those is Br–Br at 3.74 Å.", "An estimate puts this formula's other structure higher. It rests on a stored DFT result in our DFT code's r²SCAN+D4, shifted by a fit to the scale of our DFT code's r²SCAN+rVV10. Only the shift depends on a structure that a learned potential relaxed. The nearest is in space group I4_1/amd, and is estimated to lie about 30 meV per atom higher.", "The relaxed crystal is itself among the listed phases, one from the Materials Project, and the Materials Project or the COD lists a sample in its space group.", "No moments survive from a start with parallel spins.", "The band gap is direct, at Γ."]}, "run_times": {"relaxation_and_ground_state": ["Our DFT code, r²SCAN+rVV10 single point, 2 runs (8 atoms): 5 s (32 k-points) and 9 s (36 k-points, spin-polarised) on 4 vCPUs (AMD EPYC).", "Our DFT code, r²SCAN+rVV10 relaxation (8 atoms, 36 k-points, 7 steps): 11 s on 4 vCPUs (AMD EPYC).", "Our DFT code, r²SCAN+rVV10 relaxation (8 atoms, 243 k-points, 4 steps): 9 s on 16 vCPUs (AMD EPYC).", "Our DFT code, r²SCAN+rVV10 single point with band energies, 6 runs (8 atoms, 50 k-points): from 7 s (bands at 6 k-points) to 10 s (bands at 40 k-points) on 4 vCPUs (AMD EPYC), summing to 49 s.", "Our DFT code, r²SCAN+rVV10+SOC single point with band energies (8 atoms, 32 k-points, bands at 8 k-points): 16 s on 4 vCPUs (AMD EPYC).", "Together these used 8.4 vCPU-minutes."]}}